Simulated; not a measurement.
{"formula": "TlPb2YCl8", "space_group": "P2/m", "property": "band gap", "method": {"name": "HSE06, without phonons or spin–orbit coupling, but for the values that name the coupling", "program": "dft", "known_error": "In our tests on ten halides of Tl or Pb, HSE06 without spin–orbit coupling missed the measured gap by 0.3 eV on average, either way."}, "notes": ["HSE06's band edges were sought on its k-mesh, at points where the ground state's bands lie at or near their edges, and where its own levels pointed to a narrower gap. So a place that symmetry doesn't fix is usually taken from those bands, and is only rough.", "The change that spin–orbit coupling makes to the gap is from HSE06 made self-consistent with it.", "If this is a halide perovskite, its gap with the coupling is far too narrow: in our tests by 0.5 eV with germanium, and in static cubic cells by 1.1 to 2.1 with tin and 1.5 with lead.", "Coordinates of k are in the reciprocal axes of the conventional cell."], "values": {"band_gap_eV": 4.02, "gap_type": "indirect", "valence_top_at": "near k = (0.16, 0.5, −0.15)", "conduction_bottom_at": "zone-boundary point k = (0.5, 0, 0)", "least_direct_gap_eV": 4.4, "least_direct_gap_at": "zone-boundary point k = (0, 0.5, 0.5)", "band_gap_with_spin_orbit_eV": 3.46, "least_direct_gap_with_spin_orbit_eV": 3.86}, "structure": {"cell": {"a": 6.447, "b": 8.816, "c": 6.638, "beta": 90.46}, "sites": [["Tl", "1a", 0, 0, 0], ["Pb", "2l", 0.5, 0.2496, 0.5], ["Y", "1b", 0, 0.5, 0], ["Cl", "2m", 0.2577, 0, 0.6131], ["Cl", "2n", 0.2281, 0.5, 0.6667], ["Cl", "4o", 0.247, 0.2864, 0.1418]], "relaxed_in": "r²SCAN+rVV10", "starting_structure": "a calculated one from the Alexandria database"}, "ground_state": {"method": "r²SCAN+rVV10", "program": "dft", "energy_above_hull_meV_per_atom": 78, "band_gap_eV": 3.46, "band_gap_with_spin_orbit_eV": 2.9, "magnetic_order": "none"}, "run_times": {"this_property": ["HSE06 single point with band energies, 2 runs (12 atoms): 15 s (16 k-points, bands at 5 k-points) and 20 s (12 k-points, bands at 3 k-points) on 16 vCPUs (Intel Xeon).", "HSE06+SOC single point with band energies (12 atoms, 12 k-points, bands at 3 k-points): 86 s on 16 vCPUs (Intel Xeon).", "Together these used 32 vCPU-minutes."]}}